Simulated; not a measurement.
{"formula": "KNa2CuO2", "space_group": "I4mm", "property": "band gap under pressure", "method": {"name": "r²SCAN, from cells of slightly less and more volume with the shape and atoms relaxed, at 0 K", "program": "dft", "known_error": "In our tests of r²SCAN on nine mostly stiff crystals without moments, the gap's dE/d ln V was on average 1.0 eV from the measured one and its dE/dP 7 meV per GPa, though a soft crystal's error per GPa can be many times that."}, "notes": ["The remaining notes are on the crystal's structure and ground state.", "A real form can lie above another if it is made at high pressure or temperature. DFT can also misrank two forms, as r²SCAN puts rutile above anatase, and hcp Co above bcc.", "r²SCAN binds monovalent Cu in oxides too weakly against divalent Cu and the metal, by about 0.1 eV for each Cu atom in our test against measurement. So it makes Cu₂O unstable against CuO and Cu, though the real one is stable.", "r²SCAN puts Cu's and Ag's filled d levels too high, so such a compound's gap is typically 0.8 to 1.5 eV too narrow, and can close."], "caution": "Some of these results are doubtful; see the notes after them.", "structure": {"cell": {"a": 4.355, "c": 10.601}, "sites": [["K", "2a", 0, 0, 0], ["Na", "4b", 0, 0.5, 0.2035], ["Cu", "2a", 0, 0, 0.4288], ["O", "2a", 0, 0, 0.2606], ["O", "2a", 0, 0, 0.5978]], "relaxed_in": "r²SCAN", "starting_structure": "a calculated one from the Materials Project"}, "values": {"gap_slope_with_pressure_meV_per_GPa": 64.3, "gap_slope_with_log_volume_eV": -2.81, "least_direct_gap_slope_with_log_volume_eV": -3.31, "hydrostatic_bulk_modulus_GPa": 43.7}, "ground_state": {"method": "r²SCAN", "program": "dft", "energy_above_hull_meV_per_atom": 7, "band_gap_eV": 2.01, "magnetic_order": "none"}, "notes_on_the_results": {"notes": ["With 2% less and more volume (steps of 0.02 in ln V), and the shape and atoms relaxed, the pressure changes by +0.91 and −0.83 GPa, which is a bulk modulus of 43.7 GPa. Each 1% of volume changes a by 0.32% and c by 0.36%.", "The r²SCAN gap changes by +57 meV when squeezed and by −56 meV when stretched, so dE/d ln V is −2.81 eV and dE/dP is 64.3 meV per GPa.", "The least direct gap changes by +67 meV when squeezed and by −66 meV when stretched, so its dE/d ln V is −3.31 eV and its dE/dP is 75.8 meV per GPa.", "Its elastic constants didn't settle whether the structure is mechanically stable, and these results are for it with its symmetry kept.", "The remaining notes are on the crystal's structure and ground state.", "The crystal lies 7 meV per atom above another structure of this formula, one from Alexandria in space group Pnnm."]}, "run_times": {"this_property": ["r²SCAN relaxation in a fixed cell, 5 runs (6 atoms, 400 k-points): from 14 s (1 step) to 26 s (4 steps) on 4 vCPUs (AMD EPYC), summing to 99 s.", "r²SCAN single point with band energies, 3 runs (6 atoms, 128 k-points, bands at 39 k-points): 8 to 9 s each on 4 vCPUs (AMD EPYC), summing to 26 s.", "Together these used 8.3 vCPU-minutes."]}}